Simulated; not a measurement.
{"formula": "Na2Cd3Cl8", "space_group": "C2/m", "property": "relaxed structure and formation energy", "method": {"name": "r²SCAN+rVV10", "program": "dft"}, "notes": ["A learned potential took the relaxation's first steps, and DFT finished it. No distortion of lower symmetry was looked for, except any that an order of spins or orbitals brings, so the crystal may be unstable against one.", "The hull is built from a list of measured and predicted phases of these elements, in the same method. Most of those were relaxed by a learned potential and then loosely by DFT, which in a few left the potential's cell as it was.", "A label such as Cd1 counts that element's sites, in the structure's order.", "The formation energy is relative to bcc Na, hcp Cd and Cl₂ molecules.", "Our list of phases has no other structure of this formula, so none was compared.", "The gap of a halide in r²SCAN+rVV10 is typically 25 to 35% too narrow, by our tests."], "structure": {"cell": {"a": 13.841, "b": 7.641, "c": 6.558, "beta": 108.04}, "sites": [["Na", "4i", 0.2657, 0, 0.8472], ["Cd", "2a", 0, 0, 0], ["Cd", "4h", 0, 0.2612, 0.5], ["Cl", "4i", 0.1111, 0, 0.4117], ["Cl", "4i", 0.384, 0, 0.5758], ["Cl", "8j", 0.1149, 0.2352, 0.902]], "relaxed_in": "r²SCAN+rVV10", "before_relaxation": {"source": "a calculated one from the Alexandria database", "space_group": "C2/m", "cell": {"a": 13.581, "b": 7.822, "c": 6.807, "beta": 101.95}, "sites": [["Na", "4i", 0.2809, 0, 0.8968], ["Cd", "2a", 0, 0, 0], ["Cd", "4h", 0, 0.2557, 0.5], ["Cl", "4i", 0.1075, 0, 0.377], ["Cl", "4i", 0.3854, 0, 0.5918], ["Cl", "8j", 0.1158, 0.2315, 0.8719]]}}, "values": {"formation_energy_eV_per_atom": -1.635, "energy_above_hull_meV_per_atom": 16, "cohesive_energy_eV_per_atom": 2.92, "band_gap_eV": 4.26, "gap_is_direct": false, "least_direct_gap_eV": 4.29, "density_g_per_cm3": 3.36, "volume_Å3_per_atom": 25.36, "magnetic_order": "none", "dimensions_of_bonding": 3, "is_polar": false, "nearest_neighbours_Å": {"Cd–Cl": 2.58, "Na–Cl": 2.77}, "neighbours": {"Na": "6 Cl at 2.77 to 2.99 Å [NaCl₆ trigonal prism]", "Cd1": "6 Cl (4 at 2.61 and 2 at 2.66 Å) [CdCl₆ octahedron]", "Cd2": "6 Cl (2 at 2.58, 2 at 2.63 and 2 at 2.69 Å) [CdCl₆ octahedron, angles 84 to 95°]", "Cl1": "3 Cd (1 at 2.66 and 2 at 2.69 Å) and 1 Na at 2.99 Å", "Cl2": "2 Cd at 2.58 Å and 1 Na at 2.77 Å", "Cl3": "2 Cd at 2.61 and 2.63 Å and 2 Na at 2.80 and 2.86 Å"}, "shortest_distances_of_other_pairs_Å": {"Cd–Cd": 3.65}, "lowest_mixture_of_other_formulas": [{"formula": "CdCl2", "space_group": "R-3m", "share_of_atoms": 0.615, "formation_energy_eV_per_atom": -1.429, "structure_is_from": "the Materials Project"}, {"formula": "Na6CdCl8", "space_group": "Fm-3m", "share_of_atoms": 0.385, "formation_energy_eV_per_atom": -2.006, "structure_is_from": "the Materials Project"}], "energy_above_that_mixture_meV_per_atom": 16}, "notes_on_the_results": {"notes": ["Through its 6 Cl, Na shares edges with 2 Na and 3 Cd, and corners with 7 Cd. Through its 6 Cl, Cd1 shares edges with 2 Na and 4 Cd, and corners with 6 Na. Through its 6 Cl, Cd2 shares edges with 2 Na and 4 Cd, and corners with 4 Na.", "No moments survive from a start with parallel spins.", "The band gap is indirect, from the zone-boundary point k = (1, 0, 0) to Γ. The least direct gap lies at Γ. Here k is in the reciprocal axes of the conventional cell."], "on_the_method": {"known_error": "On compounds with a large volume per atom in our tests, it missed measured formation enthalpies by 0.06 eV per atom and volumes by 1.7% on average. Its competing phases and elements may have used any of our builds. Put on one zero, their energies agreed within 0.13 meV per atom in nine of ten, but about one magnetic run in fifty ended in another state."}}, "run_times": {"relaxation_and_ground_state": ["The learned potential PET-MAD, first guess at the structure, which DFT may not use (13 atoms): 17 s on 4 vCPUs (Intel Xeon).", "r²SCAN+rVV10 single point (13 atoms, 30 k-points, spin-polarised): 9 s on 4 vCPUs (AMD EPYC).", "r²SCAN+rVV10 single point (13 atoms, 135 k-points): 10 s on 16 vCPUs (Intel Xeon).", "r²SCAN+rVV10 relaxation, 2 runs (13 atoms): 10 s (32 k-points, 2 steps) and 13 s (30 k-points, 8 steps) on 16 vCPUs (Intel Xeon).", "r²SCAN+rVV10 single point with band energies (13 atoms, 32 k-points, bands at 92 k-points): 11 s on 16 vCPUs (Intel Xeon).", "r²SCAN+rVV10 single point with band energies, 2 runs (13 atoms, 32 k-points): 8 s (bands at 20 k-points) and 8 s (bands at 17 k-points) on 4 vCPUs (AMD EPYC).", "Together these used 15 vCPU-minutes."]}}